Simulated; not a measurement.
{"formula": "Hf2CoIr", "space_group": "P4/mmm", "property": "orbital make-up of the electronic states", "method": {"name": "r²SCAN, with Löwdin's projections of the states", "program": "our DFT code", "known_error": "In our tests on 61 crystals, our DFT code and VASP agreed within 0.05 eV on a centre and 1 point on a share nine times in ten, but another choice of orbitals often changes a share by 10 to 60% of itself, and typically moves a centre by 0.1 eV, or by 0.3 for an early metal's d and 0.7 for a metal's p."}, "notes": ["Our DFT code projects the states on free atoms' orbitals, made orthogonal by Löwdin's method, and our own script averages over energy, so counts and shares are approximate.", "A shell's centre is the mean energy of the middle 80% of its filled states, over all its element's atoms, and its marks are the means around their 10% and 90% points. Its count includes its share of the bonds, so a formally empty shell has one too.", "Energies are from the Fermi level, and states are counted down to −12 eV, or −17 for Hf 5d. A shell may have gaps between its marks, so its centre is a mean and needn't be a level. Weight in a distant band can pull a mark far out, and the centre too.", "Densities of states are of both spins, and are converged to about 5%, except beside narrow peaks and in dips. Those at the Fermi level are averaged over about 0.1 eV, so beside a steep edge they take in its tail.", "The rest of the states lies in shells that aren't named, such as most elements' outer s, or in no orbital, as between the atoms. Most metals' empty p shells aren't projected on, so their neighbours' counts and shares take in part of that weight.", "These states are calculated without spin–orbit coupling, which would split Hf 5d and Ir 5d.", "The remaining notes are on the crystal's structure and ground state.", "r²SCAN puts the magnetic metals Cr, Fe and Co too low in energy beside many of their compounds, so one that has been made can seem unstable, most of all where that element is among its competing phases.", "r²SCAN can give a metal moments that are too large, or that the real one lacks, and can choose the wrong order."], "caution": "The crystal's structure or ground state is in some doubt; see the notes after the results.", "structure": {"cell": {"a": 3.197, "c": 6.536}, "sites": [["Hf", "2g", 0, 0, 0.2417], ["Co", "1c", 0.5, 0.5, 0], ["Ir", "1d", 0.5, 0.5, 0.5]], "relaxed_in": "r²SCAN", "starting_structure": "a calculated one from the Alexandria database"}, "values": {"filled_shells": {"Hf 5d": {"electrons_per_atom": 3.1, "centre_eV": -3.09, "lower_mark_eV": -5.4, "upper_mark_eV": -0.8}, "Co 3d": {"electrons_per_atom": 7.7, "centre_eV": -2.64, "lower_mark_eV": -4.1, "upper_mark_eV": -1.5}, "Ir 5d": {"electrons_per_atom": 7.9, "centre_eV": -3.75, "lower_mark_eV": -5.3, "upper_mark_eV": -2.0}}, "states_at_the_fermi_level_per_eV_per_atom": 0.48, "mean_states_per_eV_per_atom_in_ranges_from_the_fermi_level": {"−1.5 to 0 eV": 0.44, "−0.3 to 0 eV": 0.4, "0 to 0.3 eV": 0.59, "0 to 1.5 eV": 0.87}, "shares_at_the_fermi_level_percent": {"Hf 5d": 48, "Ir 5d": 27, "Co 3d": 8, "the rest": 17}, "states_at_the_fermi_level_per_eV_per_atom_of_its_element": {"Hf 5d": 0.46, "Co 3d": 0.15, "Ir 5d": 0.52}}, "ground_state": {"method": "r²SCAN", "program": "our DFT code", "energy_above_hull_meV_per_atom": 29, "magnetic_order": "ferrimagnetic"}, "notes_on_the_results": {"notes": ["Within 1.5 eV of the Fermi level the density of states, per eV and atom and averaged over about 0.1 eV, is highest (1.44) at +1.25 eV. Within 1.5 eV of the Fermi level it is lowest (0.31) at −1.20 eV.", "The remaining notes are on the crystal's structure and ground state.", "The crystal lies 29 meV per atom above another structure of this formula, one from the Materials Project in space group Fm-3m.", "Against the structure on which the magnetic orders were first compared, the lowest one's relaxation strains the crystal by up to 1.9%."]}, "run_times": {"this_property": ["Our DFT code, r²SCAN single point with density of states, 2 runs (8 atoms, 2,205-point k-mesh for the density of states, spin-polarised): 44 s (363 k-points) and 84 s (1,156 k-points) on 16 vCPUs (AMD EPYC)."]}}